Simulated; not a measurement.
{"formula": "V3S", "space_group": "I-42m", "property": "vacancy", "of": {"defect": "S vacancy", "charge": 0}, "method": {"name": "r²SCAN supercell, relaxed in a fixed cell", "program": "dft", "known_error": "In 25 pure metals the vacancy's energy was 0.3 eV from the measured one on average and up to 1.1 eV off; no alloy or metallic compound was checked, and of magnetic compounds only two oxides, whose O vacancies were 0.3 and 0.9 eV too high."}, "notes": ["It is in a supercell of 48 atoms that repeats every 9.4 Å.", "In the compound the chemical potential of S is at most its element's, and wherever it is lower, the vacancy costs less by as much.", "The remaining notes are on the crystal's structure and ground state.", "A real form can lie above another if it is made at high pressure or temperature. DFT can also misrank two forms, as r²SCAN puts rutile above anatase, and hcp Co above bcc."], "structure": {"cell": {"a": 9.399, "c": 4.523}, "sites": [["V", "8f", 0.3578, 0, 0], ["V", "8i", 0.0914, 0.0914, 0.2381], ["V", "8i", 0.2001, 0.2001, 0.7403], ["S", "8g", 0.2882, 0, 0.5]], "relaxed_in": "r²SCAN", "starting_structure": "a measured one from the Crystallography Open Database"}, "values": {"formation_energy_with_its_atom_put_in_its_element_eV": 4.17, "the_same_with_no_atom_moved_eV": 4.64, "element_as": "orthorhombic S₈ (space group Fddd)", "change_of_net_moment_muB": 0.0}, "ground_state": {"method": "r²SCAN", "program": "dft", "energy_above_hull_meV_per_atom": 43, "magnetic_order": "none"}, "notes_on_the_results": {"notes": ["Relaxing moves the nearest atoms: 8 V by 0.02 to 0.29 Å inwards.", "A learned potential (PET-OMat) gave DFT its first guess, and found no other low minimum by pushing the atoms around this vacancy. From the undistorted crystal, DFT reached the same energy.", "The remaining notes are on the crystal's structure and ground state.", "Another structure of this formula, one from the Materials Project in space group P4_2/nbc, lies 12 meV per atom below the crystal."]}, "run_times": {"this_property": ["The learned potential PET-OMat, relaxations of a supercell with a vacancy (47 atoms, 1 defect position): 26 s on 16 vCPUs (Intel Xeon).", "r²SCAN relaxation in a fixed cell, 3 runs (3×3×3 k-mesh): from 46 s (47 atoms, 5 steps) to 62 s (47 atoms, 7 steps) on 16 vCPUs (AMD EPYC), summing to 2.6 min.", "r²SCAN single point, 7 runs: from 17 s (16 atoms, 648 k-points) to 2.4 min (47 atoms, 6×6×6 k-mesh) on 16 vCPUs (AMD EPYC), summing to 8.6 min.", "r²SCAN single point (16 atoms, 81 k-points): 15 s on 4 vCPUs (AMD EPYC).", "Together these used 3.1 vCPU-hours.", "Its runs, timed or not, include those on the perfect crystal, but not any shared ones behind its element's energy."]}}